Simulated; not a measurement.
{"material": "amorphous Si₀.₅Zr₀.₅O₁.₂₂N₀.₅₂ on GaN", "family": "amorphous insulators on GaN and silicon carbide", "design": {"channel": "GaN", "host": "Zr", "guest": "Si", "share": 0.5, "nitrogen": 0.3}, "what": "one periodic stack of amorphous Si₀.₅Zr₀.₅O₁.₂₂N₀.₅₂ and GaN(0001), with two interfaces", "formula": "Ga120Zr21H18N144O57Si21", "method": "Quenched from the melt with the learned potential PET-MAD, and partly relaxed in r²SCAN with the channel's inner planes held. The barriers use this stack's line-up, HSE06 edges for the channel, and dielectric-dependent PBE0 edges for the vibrating glass. The channel is two mirrored halves, whose backs are capped with hydrogen and face each other across a gap.", "check_against_measurements": {"summary": "Barriers for holes were compared with 18 photoemission values from three groups, mostly of simple oxides on GaN. A change of insulator within one group's values was 0.63 eV off, against 1.03 eV for predicting no change, but among the metal oxides alone it was hardly better than predicting no change. Barriers for electrons failed the same check (1.6 eV off, no better than no change), and oxynitrides, the interface's own dipole and the other properties are unchecked.", "properties": {"barrier for holes": {"bar": "missed, with an error in a change of 0.63 eV, where 0.5 was allowed and predicting no change gives 1.03", "least_change_taken_as_resolved": "0.65 eV"}}, "failed": {"barrier for electrons": "an error in a change of 1.63 eV, against a bar of 0.50 and 1.60 for predicting no change"}}, "known_limit": "Against 12 measured cases on GaN and SiC, ten of this method's conduction edges were within about 0.8 eV, as often high as low. MgO's was about 3 eV too low, and that of an oxide of Al and Ti 1.5 eV too high. So a change in the barrier for electrons between insulators was no better than predicting none.", "caveats": ["By our own rule, a cell is partly crystallised if its cations' strongest Bragg peak is over half a perfect crystal's. Glassy ones have 0.15 to 0.4 of it, and some lie between.", "The hybrid's gaps of these glasses can miss those of real films by about 2 eV either way. Silica's is 9.9 eV against a measured 8.9 (Afanas'ev and Stesmans, 2000), and MgO's barriers on GaN are 2.3 eV for holes and 0.1 for electrons, against a measured 1.2 and 2.8 (Supardan and colleagues, 2019)."], "against_photoemission": "This very pair wasn't compared. In the check's SiO₂ on GaN, the barrier for holes is within 0.1 eV of the median of 2 series of measurements (whose values span 1.2 eV). In the check's ZrO₂ on GaN, the insulator's conduction edge over the channel's valence edge is 0.32 eV below one group's measured value, and the barrier for holes is 0.75 eV above one group's measured value. Nitrogen moves the valence edge, and this design may miss by another amount.", "quench_ps": 13.8, "partly_crystallised": false, "strongest_bragg_peak_of_the_cations": 0.191, "barriers_ev": {"electrons": 1.785, "holes": -0.069}, "r2scan_gap_at_one_k_point_ev": 1.128, "largest_force_left_ev_angstrom": 0.103, "structure_from_learned_potential": {"lattice_angstrom": [[9.567, 5.524, 0.0], [-9.567, 5.524, 0.0], [0.0, 0.0, 46.228]], "sites_fractional": [["Ga", 0.9998, 0.4975, 0.604], ["Ga", 0.1783, 0.8331, 0.6053], ["Ga", 0.0046, 0.0073, 0.6072], ["Ga", 0.1663, 0.3338, 0.6085], ["Ga", 0.3241, 0.6793, 0.6061], ["Ga", 0.3551, 0.183, 0.611], ["Ga", 0.4997, 0.5109, 0.6034], ["Ga", 0.6764, 0.8366, 0.6088], ["Ga", 0.5055, 0.9989, 0.609], ["Ga", 0.6511, 0.3224, 0.606], ["Ga", 0.8358, 0.6651, 0.6053], ["Ga", 0.8308, 0.1752, 0.6068], ["N", 0.1582, 0.6634, 0.589], ["N", 0.3411, 0.0085, 0.5953], ["N", 0.177, 0.17, 0.5953], ["N", 0.3272, 0.5083, 0.5949], ["N", 0.5045, 0.8322, 0.5944], ["N", 0.4973, 0.3451, 0.5903], ["N", 0.6741, 0.673, 0.5919], ["N", 0.8368, 0.0071, 0.5943], ["N", 0.6612, 0.1632, 0.5915], ["N", 0.8257, 0.4918, 0.593], ["N", 0.0069, 0.8377, 0.5955], ["N", 0.0018, 0.3311, 0.5924], ["Ga", 0.1658, 0.666, 0.5485], ["Ga", 0.3359, 0.003, 0.5517], ["Ga", 0.1695, 0.1677, 0.5519], ["Ga", 0.3312, 0.5007, 0.5512], ["Ga", 0.5012, 0.8336, 0.5514], ["Ga", 0.4992, 0.3339, 0.5495], ["Ga", 0.6677, 0.6678, 0.5501], ["Ga", 0.8332, 0.0009, 0.5513], ["Ga", 0.6658, 0.1659, 0.5502], ["Ga", 0.8315, 0.498, 0.5506], ["Ga", 0.0013, 0.8343, 0.5511], ["Ga", 0.0002, 0.3324, 0.5505], ["N", 0.0, 0.5, 0.5369], ["N", 0.1667, 0.8333, 0.5369], ["N", 0.0, 0.0, 0.5369], ["N", 0.1667, 0.3333, 0.5369], ["N", 0.3333, 0.6667, 0.5369], ["N", 0.3333, 0.1667, 0.5369], ["N", 0.5, 0.5, 0.5369], ["N", 0.6667, 0.8333, 0.5369], ["N", 0.5, 0.0, 0.5369], ["N", 0.6667, 0.3333, 0.5369], ["N", 0.8333, 0.6667, 0.5369], ["N", 0.8333, 0.1667, 0.5369], ["Ga", 0.0, 0.5, 0.4946], ["Ga", 0.1667, 0.8333, 0.4946], ["Ga", 0.0, 0.0, 0.4946], ["Ga", 0.1667, 0.3333, 0.4946], ["Ga", 0.3333, 0.6667, 0.4946], ["Ga", 0.3333, 0.1667, 0.4946], ["Ga", 0.5, 0.5, 0.4946], ["Ga", 0.6667, 0.8333, 0.4946], ["Ga", 0.5, 0.0, 0.4946], ["Ga", 0.6667, 0.3333, 0.4946], ["Ga", 0.8333, 0.6667, 0.4946], ["Ga", 0.8333, 0.1667, 0.4946], ["N", 0.1667, 0.6667, 0.4807], ["N", 0.3333, 1.0, 0.4807], ["N", 0.1667, 0.1667, 0.4807], ["N", 0.3333, 0.5, 0.4807], ["N", 0.5, 0.8333, 0.4807], ["N", 0.5, 0.3333, 0.4807], ["N", 0.6667, 0.6667, 0.4807], ["N", 0.8333, 1.0, 0.4807], ["N", 0.6667, 0.1667, 0.4807], ["N", 0.8333, 0.5, 0.4807], ["N", 0.0, 0.8333, 0.4807], ["N", 1.0, 0.3333, 0.4807], ["Ga", 0.1667, 0.6667, 0.4384], ["Ga", 0.3333, 1.0, 0.4384], ["Ga", 0.1667, 0.1667, 0.4384], ["Ga", 0.3333, 0.5, 0.4384], ["Ga", 0.5, 0.8333, 0.4384], ["Ga", 0.5, 0.3333, 0.4384], ["Ga", 0.6667, 0.6667, 0.4384], ["Ga", 0.8333, 1.0, 0.4384], ["Ga", 0.6667, 0.1667, 0.4384], ["Ga", 0.8333, 0.5, 0.4384], ["Ga", 0.0, 0.8333, 0.4384], ["Ga", 1.0, 0.3333, 0.4384], ["N", 0.0, 0.5, 0.4245], ["N", 0.1667, 0.8333, 0.4245], ["N", 0.0, 0.0, 0.4245], ["N", 0.1667, 0.3333, 0.4245], ["N", 0.3333, 0.6667, 0.4245], ["N", 0.3333, 0.1667, 0.4245], ["N", 0.5, 0.5, 0.4245], ["N", 0.6667, 0.8333, 0.4245], ["N", 0.5, 0.0, 0.4245], ["N", 0.6667, 0.3333, 0.4245], ["N", 0.8333, 0.6667, 0.4245], ["N", 0.8333, 0.1667, 0.4245], ["Ga", 0.0, 0.5, 0.3822], ["Ga", 0.1667, 0.8333, 0.3822], ["Ga", 0.0, 0.0, 0.3822], ["Ga", 0.1667, 0.3333, 0.3822], ["Ga", 0.3333, 0.6667, 0.3822], ["Ga", 0.3333, 0.1667, 0.3822], ["Ga", 0.5, 0.5, 0.3822], ["Ga", 0.6667, 0.8333, 0.3822], ["Ga", 0.5, 0.0, 0.3822], ["Ga", 0.6667, 0.3333, 0.3822], ["Ga", 0.8333, 0.6667, 0.3822], ["Ga", 0.8333, 0.1667, 0.3822], ["N", 0.1667, 0.6667, 0.3684], ["N", 0.3333, 1.0, 0.3684], ["N", 0.1667, 0.1667, 0.3684], ["N", 0.3333, 0.5, 0.3684], ["N", 0.5, 0.8333, 0.3684], ["N", 0.5, 0.3333, 0.3684], ["N", 0.6667, 0.6667, 0.3684], ["N", 0.8333, 1.0, 0.3684], ["N", 0.6667, 0.1667, 0.3684], ["N", 0.8333, 0.5, 0.3684], ["N", 0.0, 0.8333, 0.3684], ["N", 1.0, 0.3333, 0.3684], ["H", 0.3333, 1.0, 0.3463], ["H", 0.1667, 0.1667, 0.3463], ["H", 0.3333, 0.5, 0.3463], ["H", 0.5, 0.8333, 0.3463], ["H", 0.6667, 0.6667, 0.3463], ["H", 0.6667, 0.1667, 0.3463], ["H", 0.8333, 0.5, 0.3463], ["H", 0.0, 0.8333, 0.3463], ["H", 1.0, 0.3333, 0.3463], ["Ga", 0.0022, 0.5097, 0.9983], ["Ga", 0.1727, 0.8363, 0.0087], ["Ga", 0.0095, 0.9985, 0.0002], ["Ga", 0.1736, 0.3478, 0.9975], ["Ga", 0.3421, 0.6712, 0.0052], ["Ga", 0.3366, 0.1759, 0.9998], ["Ga", 0.5062, 0.5054, 0.0001], ["Ga", 0.6708, 0.8361, 0.0029], ["Ga", 0.5054, 0.0032, 0.9975], ["Ga", 0.6688, 0.3337, 0.0004], ["Ga", 0.8309, 0.6664, 0.9992], ["Ga", 0.8407, 0.1725, 0.0002], ["N", 0.1702, 0.6679, 0.0154], ["N", 0.339, 0.0067, 0.0129], ["N", 0.1664, 0.1731, 0.0128], ["N", 0.3415, 0.5037, 0.0152], ["N", 0.5076, 0.8426, 0.0159], ["N", 0.5041, 0.3373, 0.0142], ["N", 0.6705, 0.6699, 0.0151], ["N", 0.8433, 0.0028, 0.0125], ["N", 0.669, 0.1672, 0.0139], ["N", 0.8347, 0.5026, 0.0131], ["N", 0.0019, 0.8312, 0.0149], ["N", 0.0046, 0.3438, 0.0131], ["Ga", 0.1659, 0.6643, 0.0578], ["Ga", 0.3373, 0.0036, 0.0567], ["Ga", 0.1666, 0.1683, 0.0555], ["Ga", 0.3343, 0.4988, 0.0568], ["Ga", 0.5016, 0.8357, 0.0572], ["Ga", 0.5011, 0.3344, 0.0562], ["Ga", 0.6665, 0.6662, 0.0567], ["Ga", 0.8349, 0.001, 0.056], ["Ga", 0.6669, 0.1666, 0.0558], ["Ga", 0.8335, 0.5, 0.0557], ["Ga", 0.9978, 0.8328, 0.0574], ["Ga", 0.0011, 0.3351, 0.0554], ["N", 0.0, 0.5, 0.07], ["N", 0.1667, 0.8333, 0.07], ["N", 0.0, 0.0, 0.07], ["N", 0.1667, 0.3333, 0.07], ["N", 0.3333, 0.6667, 0.07], ["N", 0.3333, 0.1667, 0.07], ["N", 0.5, 0.5, 0.07], ["N", 0.6667, 0.8333, 0.07], ["N", 0.5, 0.0, 0.07], ["N", 0.6667, 0.3333, 0.07], ["N", 0.8333, 0.6667, 0.07], ["N", 0.8333, 0.1667, 0.07], ["Ga", 0.0, 0.5, 0.1124], ["Ga", 0.1667, 0.8333, 0.1124], ["Ga", 0.0, 0.0, 0.1124], ["Ga", 0.1667, 0.3333, 0.1124], ["Ga", 0.3333, 0.6667, 0.1124], ["Ga", 0.3333, 0.1667, 0.1124], ["Ga", 0.5, 0.5, 0.1124], ["Ga", 0.6667, 0.8333, 0.1124], ["Ga", 0.5, 0.0, 0.1124], ["Ga", 0.6667, 0.3333, 0.1124], ["Ga", 0.8333, 0.6667, 0.1124], ["Ga", 0.8333, 0.1667, 0.1124], ["N", 0.1667, 0.6667, 0.1262], ["N", 0.3333, 1.0, 0.1262], ["N", 0.1667, 0.1667, 0.1262], ["N", 0.3333, 0.5, 0.1262], ["N", 0.5, 0.8333, 0.1262], ["N", 0.5, 0.3333, 0.1262], ["N", 0.6667, 0.6667, 0.1262], ["N", 0.8333, 1.0, 0.1262], ["N", 0.6667, 0.1667, 0.1262], ["N", 0.8333, 0.5, 0.1262], ["N", 0.0, 0.8333, 0.1262], ["N", 1.0, 0.3333, 0.1262], ["Ga", 0.1667, 0.6667, 0.1685], ["Ga", 0.3333, 1.0, 0.1685], ["Ga", 0.1667, 0.1667, 0.1685], ["Ga", 0.3333, 0.5, 0.1685], ["Ga", 0.5, 0.8333, 0.1685], ["Ga", 0.5, 0.3333, 0.1685], ["Ga", 0.6667, 0.6667, 0.1685], ["Ga", 0.8333, 1.0, 0.1685], ["Ga", 0.6667, 0.1667, 0.1685], ["Ga", 0.8333, 0.5, 0.1685], ["Ga", 0.0, 0.8333, 0.1685], ["Ga", 1.0, 0.3333, 0.1685], ["N", 0.0, 0.5, 0.1824], ["N", 0.1667, 0.8333, 0.1824], ["N", 0.0, 0.0, 0.1824], ["N", 0.1667, 0.3333, 0.1824], ["N", 0.3333, 0.6667, 0.1824], ["N", 0.3333, 0.1667, 0.1824], ["N", 0.5, 0.5, 0.1824], ["N", 0.6667, 0.8333, 0.1824], ["N", 0.5, 0.0, 0.1824], ["N", 0.6667, 0.3333, 0.1824], ["N", 0.8333, 0.6667, 0.1824], ["N", 0.8333, 0.1667, 0.1824], ["Ga", 0.0, 0.5, 0.2247], ["Ga", 0.1667, 0.8333, 0.2247], ["Ga", 0.0, 0.0, 0.2247], ["Ga", 0.1667, 0.3333, 0.2247], ["Ga", 0.3333, 0.6667, 0.2247], ["Ga", 0.3333, 0.1667, 0.2247], ["Ga", 0.5, 0.5, 0.2247], ["Ga", 0.6667, 0.8333, 0.2247], ["Ga", 0.5, 0.0, 0.2247], ["Ga", 0.6667, 0.3333, 0.2247], ["Ga", 0.8333, 0.6667, 0.2247], ["Ga", 0.8333, 0.1667, 0.2247], ["N", 0.1667, 0.6667, 0.2386], ["N", 0.3333, 1.0, 0.2386], ["N", 0.1667, 0.1667, 0.2386], ["N", 0.3333, 0.5, 0.2386], ["N", 0.5, 0.8333, 0.2386], ["N", 0.5, 0.3333, 0.2386], ["N", 0.6667, 0.6667, 0.2386], ["N", 0.8333, 1.0, 0.2386], ["N", 0.6667, 0.1667, 0.2386], ["N", 0.8333, 0.5, 0.2386], ["N", 0.0, 0.8333, 0.2386], ["N", 1.0, 0.3333, 0.2386], ["H", 0.3333, 1.0, 0.2606], ["H", 0.1667, 0.1667, 0.2606], ["H", 0.3333, 0.5, 0.2606], ["H", 0.5, 0.8333, 0.2606], ["H", 0.6667, 0.6667, 0.2606], ["H", 0.6667, 0.1667, 0.2606], ["H", 0.8333, 0.5, 0.2606], ["H", 0.0, 0.8333, 0.2606], ["H", 1.0, 0.3333, 0.2606], ["O", 0.5833, 0.0073, 0.9002], ["O", 0.2012, 0.7813, 0.9237], ["O", 0.2707, 0.7864, 0.6353], ["Zr", 0.6153, 0.0752, 0.7409], ["Si", 0.8653, 0.8701, 0.882], ["Zr", 0.013, 0.7714, 0.936], ["N", 0.3341, 0.2992, 0.7412], ["N", 0.1472, 0.0287, 0.7473], ["Si", 0.379, 0.7075, 0.7391], ["O", 0.2278, 0.8347, 0.8287], ["N", 0.0858, 0.2497, 0.7601], ["O", 0.744, 0.7593, 0.7943], ["Si", 0.9175, 0.1718, 0.7062], ["Si", 0.5332, 0.3536, 0.8353], ["N", 0.0958, 0.2657, 0.8541], ["N", 0.0745, 0.7465, 0.7505], ["O", 0.5161, 0.5385, 0.6435], ["Zr", 0.4289, 0.0038, 0.8221], ["O", 0.6025, 0.5002, 0.8175], ["N", 0.5152, 0.9847, 0.9559], ["O", 0.5938, 0.512, 0.9047], ["O", 0.8891, 0.7548, 0.9027], ["O", 0.4344, 0.7062, 0.6707], ["N", 0.838, 0.1792, 0.7375], ["Si", 0.4517, 0.468, 0.8833], ["O", 0.0128, 0.4638, 0.751], ["O", 0.1006, 0.5735, 0.8549], ["Si", 0.1857, 0.0954, 0.9408], ["Si", 0.3296, 0.5991, 0.7984], ["Si", 0.952, 0.5989, 0.6619], ["O", 0.6174, 0.6174, 0.6909], ["O", 0.2566, 0.144, 0.6612], ["O", 0.6248, 0.5279, 0.7622], ["Zr", 0.1888, 0.5907, 0.9376], ["N", 0.1226, 0.4342, 0.9078], ["O", 0.6361, 0.8129, 0.9627], ["Si", 0.1852, 0.3468, 0.9278], ["Zr", 0.2, 0.1903, 0.8753], ["Si", 0.9054, 0.3611, 0.6637], ["N", 0.4052, 0.3409, 0.8574], ["O", 0.6526, 0.3152, 0.96], ["N", 0.3292, 0.198, 0.9598], ["Zr", 0.3772, 0.1828, 0.7701], ["Zr", 0.5068, 0.4771, 0.7273], ["Si", 0.129, 0.1735, 0.6666], ["N", 0.2772, 0.6624, 0.77], ["N", 0.7645, 0.8312, 0.8521], ["N", 0.7927, 0.0319, 0.6859], ["O", 0.028, 0.5902, 0.9598], ["O", 0.2319, 0.4387, 0.8058], ["N", 0.5345, 0.2652, 0.6412], ["N", 0.0166, 0.5071, 0.6444], ["O", 0.6523, 0.3504, 0.8545], ["Zr", 0.6353, 0.4581, 0.6653], ["Zr", 0.2969, 0.7841, 0.6782], ["O", 0.4092, 0.065, 0.8637], ["O", 0.0699, 0.7134, 0.6824], ["Zr", 0.0071, 0.3743, 0.8701], ["N", 0.2958, 0.9487, 0.6962], ["N", 0.0763, 0.1676, 0.7027], ["O", 0.8139, 0.2735, 0.9006], ["O", 0.4752, 0.7487, 0.919], ["Zr", 0.3738, 0.9659, 0.903], ["Zr", 0.6909, 0.1731, 0.9366], ["O", 0.2336, 0.6649, 0.7188], ["Si", 0.1595, 0.1885, 0.7368], ["Zr", 0.6517, 0.1849, 0.8711], ["Zr", 0.5687, 0.8267, 0.8752], ["Si", 0.5621, 0.679, 0.6649], ["O", 0.3569, 0.7108, 0.9663], ["O", 0.8262, 0.2456, 0.8456], ["O", 0.2047, 0.1287, 0.802], ["O", 0.6192, 0.1305, 0.6941], ["O", 0.3305, 0.9819, 0.7825], ["O", 0.3449, 0.7985, 0.8751], ["Zr", 0.0956, 0.8766, 0.7141], ["Zr", 0.7619, 0.1001, 0.8142], ["O", 0.7433, 0.8645, 0.9048], ["Zr", 0.1047, 0.2346, 0.8062], ["O", 0.5213, 0.1822, 0.7445], ["O", 0.147, 0.3052, 0.6481], ["O", 0.0201, 0.998, 0.8774], ["O", 0.8504, 0.6448, 0.6457], ["Si", 0.847, 0.8607, 0.8197], ["N", 0.1951, 0.4197, 0.9603], ["N", 0.5945, 0.9939, 0.8429], ["O", 0.5389, 0.5155, 0.9602], ["O", 0.4319, 0.6047, 0.73], ["O", 0.2217, 0.0264, 0.9132], ["O", 0.5393, 0.984, 0.6491], ["O", 0.9192, 0.8642, 0.6934], ["O", 0.9675, 0.3252, 0.6914], ["Si", 0.5027, 0.8271, 0.9498], ["O", 0.9879, 0.0301, 0.6494], ["O", 0.9846, 0.8472, 0.8161], ["O", 0.923, 0.2789, 0.7939], ["N", 0.5258, 0.3429, 0.6973], ["O", 0.8342, 0.1785, 0.9612], ["O", 0.0692, 0.9609, 0.9604], ["Si", 0.9659, 0.3006, 0.7597], ["O", 0.4759, 0.6164, 0.8722], ["Zr", 0.1213, 0.8968, 0.784], ["Si", 0.6145, 0.6022, 0.7915], ["Si", 0.8459, 0.9215, 0.6711], ["O", 0.4825, 0.2213, 0.8117], ["O", 0.527, 0.1964, 0.9115], ["Si", 0.6833, 0.0808, 0.6676], ["Zr", 0.6835, 0.6863, 0.9332], ["O", 0.4828, 0.6272, 0.7901], ["O", 0.4914, 0.8688, 0.7331], ["O", 0.351, 0.6933, 0.8271], ["O", 0.8257, 0.451, 0.6781], ["O", 0.0998, 0.1707, 0.9275], ["O", 0.6111, 0.0611, 0.7858], ["Si", 0.1298, 0.6284, 0.7495], ["Si", 0.2418, 0.7162, 0.8473], ["N", 0.7981, 0.2148, 0.6455], ["Zr", 0.4985, 0.337, 0.9356], ["Zr", 0.4401, 0.1516, 0.6804], ["N", 0.7068, 0.8163, 0.6491], ["N", 0.8338, 0.6936, 0.9591], ["O", 0.8957, 0.0249, 0.8095], ["N", 0.3269, 0.359, 0.9086]]}, "structure_after_r2scan": {"lattice_angstrom": [[9.567, 5.524, 0.0], [-9.567, 5.524, 0.0], [0.0, 0.0, 46.228]], "sites_fractional": [["Ga", 0.0006, 0.4972, 0.604], ["Ga", 0.1782, 0.8307, 0.6058], ["Ga", 1.0, 0.0018, 0.6063], ["Ga", 0.164, 0.3317, 0.6077], ["Ga", 0.3259, 0.6781, 0.6087], ["Ga", 0.3354, 0.1722, 0.6105], ["Ga", 0.4984, 0.5044, 0.6041], ["Ga", 0.6729, 0.8324, 0.6087], ["Ga", 0.5056, 0.9972, 0.6084], ["Ga", 0.6523, 0.3212, 0.6071], ["Ga", 0.8345, 0.6622, 0.6055], ["Ga", 0.8313, 0.1747, 0.6064], ["N", 0.1616, 0.6628, 0.5895], ["N", 0.3399, 0.0071, 0.5953], ["N", 0.1682, 0.1656, 0.5937], ["N", 0.3277, 0.5059, 0.5952], ["N", 0.5026, 0.8294, 0.5941], ["N", 0.491, 0.3348, 0.5919], ["N", 0.6719, 0.6683, 0.5919], ["N", 0.8336, 0.0036, 0.5941], ["N", 0.6614, 0.1628, 0.5915], ["N", 0.826, 0.4907, 0.5928], ["N", 0.0057, 0.8343, 0.5951], ["N", 0.0011, 0.3308, 0.5918], ["Ga", 0.1665, 0.666, 0.5491], ["Ga", 0.3357, 0.0028, 0.5518], ["Ga", 0.1681, 0.1671, 0.5513], ["Ga", 0.3314, 0.5013, 0.5517], ["Ga", 0.5003, 0.8326, 0.5516], ["Ga", 0.4984, 0.3328, 0.5505], ["Ga", 0.6675, 0.6674, 0.5503], ["Ga", 0.8326, 0.0005, 0.5513], ["Ga", 0.6657, 0.1662, 0.5504], ["Ga", 0.8315, 0.4978, 0.5508], ["Ga", 0.0013, 0.8335, 0.5512], ["Ga", 0.0003, 0.3326, 0.5503], ["N", 0.0, 0.5, 0.5369], ["N", 0.1667, 0.8333, 0.5369], ["N", 0.0, 0.0, 0.5369], ["N", 0.1667, 0.3333, 0.5369], ["N", 0.3333, 0.6667, 0.5369], ["N", 0.3333, 0.1667, 0.5369], ["N", 0.5, 0.5, 0.5369], ["N", 0.6667, 0.8333, 0.5369], ["N", 0.5, 0.0, 0.5369], ["N", 0.6667, 0.3333, 0.5369], ["N", 0.8333, 0.6667, 0.5369], ["N", 0.8333, 0.1667, 0.5369], ["Ga", 0.0, 0.5, 0.4946], ["Ga", 0.1667, 0.8333, 0.4946], ["Ga", 0.0, 0.0, 0.4946], ["Ga", 0.1667, 0.3333, 0.4946], ["Ga", 0.3333, 0.6667, 0.4946], ["Ga", 0.3333, 0.1667, 0.4946], ["Ga", 0.5, 0.5, 0.4946], ["Ga", 0.6667, 0.8333, 0.4946], ["Ga", 0.5, 0.0, 0.4946], ["Ga", 0.6667, 0.3333, 0.4946], ["Ga", 0.8333, 0.6667, 0.4946], ["Ga", 0.8333, 0.1667, 0.4946], ["N", 0.1667, 0.6667, 0.4807], ["N", 0.3333, 1.0, 0.4807], ["N", 0.1667, 0.1667, 0.4807], ["N", 0.3333, 0.5, 0.4807], ["N", 0.5, 0.8333, 0.4807], ["N", 0.5, 0.3333, 0.4807], ["N", 0.6667, 0.6667, 0.4807], ["N", 0.8333, 1.0, 0.4807], ["N", 0.6667, 0.1667, 0.4807], ["N", 0.8333, 0.5, 0.4807], ["N", 0.0, 0.8333, 0.4807], ["N", 1.0, 0.3333, 0.4807], ["Ga", 0.1667, 0.6667, 0.4384], ["Ga", 0.3333, 1.0, 0.4384], ["Ga", 0.1667, 0.1667, 0.4384], ["Ga", 0.3333, 0.5, 0.4384], ["Ga", 0.5, 0.8333, 0.4384], ["Ga", 0.5, 0.3333, 0.4384], ["Ga", 0.6667, 0.6667, 0.4384], ["Ga", 0.8333, 1.0, 0.4384], ["Ga", 0.6667, 0.1667, 0.4384], ["Ga", 0.8333, 0.5, 0.4384], ["Ga", 0.0, 0.8333, 0.4384], ["Ga", 1.0, 0.3333, 0.4384], ["N", 0.0, 0.5, 0.4245], ["N", 0.1667, 0.8333, 0.4245], ["N", 0.0, 0.0, 0.4245], ["N", 0.1667, 0.3333, 0.4245], ["N", 0.3333, 0.6667, 0.4245], ["N", 0.3333, 0.1667, 0.4245], ["N", 0.5, 0.5, 0.4245], ["N", 0.6667, 0.8333, 0.4245], ["N", 0.5, 0.0, 0.4245], ["N", 0.6667, 0.3333, 0.4245], ["N", 0.8333, 0.6667, 0.4245], ["N", 0.8333, 0.1667, 0.4245], ["Ga", 0.0, 0.5, 0.3822], ["Ga", 0.1667, 0.8333, 0.3822], ["Ga", 0.0, 0.0, 0.3822], ["Ga", 0.1667, 0.3333, 0.3822], ["Ga", 0.3333, 0.6667, 0.3822], ["Ga", 0.3333, 0.1667, 0.3822], ["Ga", 0.5, 0.5, 0.3822], ["Ga", 0.6667, 0.8333, 0.3822], ["Ga", 0.5, 0.0, 0.3822], ["Ga", 0.6667, 0.3333, 0.3822], ["Ga", 0.8333, 0.6667, 0.3822], ["Ga", 0.8333, 0.1667, 0.3822], ["N", 0.1667, 0.6667, 0.3684], ["N", 0.3333, 1.0, 0.3684], ["N", 0.1667, 0.1667, 0.3684], ["N", 0.3333, 0.5, 0.3684], ["N", 0.5, 0.8333, 0.3684], ["N", 0.5, 0.3333, 0.3684], ["N", 0.6667, 0.6667, 0.3684], ["N", 0.8333, 1.0, 0.3684], ["N", 0.6667, 0.1667, 0.3684], ["N", 0.8333, 0.5, 0.3684], ["N", 0.0, 0.8333, 0.3684], ["N", 1.0, 0.3333, 0.3684], ["H", 0.3333, 1.0, 0.3463], ["H", 0.1667, 0.1667, 0.3463], ["H", 0.3333, 0.5, 0.3463], ["H", 0.5, 0.8333, 0.3463], ["H", 0.6667, 0.6667, 0.3463], ["H", 0.6667, 0.1667, 0.3463], ["H", 0.8333, 0.5, 0.3463], ["H", 0.0, 0.8333, 0.3463], ["H", 1.0, 0.3333, 0.3463], ["Ga", 0.0022, 0.5095, 0.9972], ["Ga", 0.1683, 0.8334, 0.0078], ["Ga", 0.0058, 0.995, 0.0007], ["Ga", 0.1734, 0.3464, 0.9964], ["Ga", 0.3373, 0.6678, 0.0054], ["Ga", 0.3339, 0.1726, 0.9997], ["Ga", 0.5041, 0.5019, 0.9996], ["Ga", 0.6653, 0.8314, 0.0013], ["Ga", 0.5028, 0.0003, 0.9976], ["Ga", 0.6665, 0.3308, 0.9994], ["Ga", 0.8305, 0.6647, 0.9987], ["Ga", 0.8383, 0.1707, 0.9995], ["N", 0.1671, 0.6661, 0.0158], ["N", 0.3363, 0.0034, 0.0131], ["N", 0.1643, 0.171, 0.0129], ["N", 0.3403, 0.5019, 0.015], ["N", 0.505, 0.8392, 0.0157], ["N", 0.5025, 0.3346, 0.014], ["N", 0.6685, 0.668, 0.0145], ["N", 0.8379, 0.9988, 0.012], ["N", 0.667, 0.1655, 0.0137], ["N", 0.8328, 0.4995, 0.0125], ["N", 0.9982, 0.8278, 0.0157], ["N", 0.0036, 0.3421, 0.0123], ["Ga", 0.1654, 0.6644, 0.0577], ["Ga", 0.3364, 0.0027, 0.0563], ["Ga", 0.1663, 0.1685, 0.0553], ["Ga", 0.3342, 0.4984, 0.0565], ["Ga", 0.5017, 0.8355, 0.057], ["Ga", 0.501, 0.3341, 0.0559], ["Ga", 0.6665, 0.6663, 0.0562], ["Ga", 0.8339, 0.0002, 0.0555], ["Ga", 0.6666, 0.1666, 0.0556], ["Ga", 0.8333, 0.4996, 0.0552], ["Ga", 0.9976, 0.8321, 0.0574], ["Ga", 0.0012, 0.3352, 0.0548], ["N", 0.0, 0.5, 0.07], ["N", 0.1667, 0.8333, 0.07], ["N", 0.0, 0.0, 0.07], ["N", 0.1667, 0.3333, 0.07], ["N", 0.3333, 0.6667, 0.07], ["N", 0.3333, 0.1667, 0.07], ["N", 0.5, 0.5, 0.07], ["N", 0.6667, 0.8333, 0.07], ["N", 0.5, 0.0, 0.07], ["N", 0.6667, 0.3333, 0.07], ["N", 0.8333, 0.6667, 0.07], ["N", 0.8333, 0.1667, 0.07], ["Ga", 0.0, 0.5, 0.1124], ["Ga", 0.1667, 0.8333, 0.1124], ["Ga", 0.0, 0.0, 0.1124], ["Ga", 0.1667, 0.3333, 0.1124], ["Ga", 0.3333, 0.6667, 0.1124], ["Ga", 0.3333, 0.1667, 0.1124], ["Ga", 0.5, 0.5, 0.1124], ["Ga", 0.6667, 0.8333, 0.1124], ["Ga", 0.5, 0.0, 0.1124], ["Ga", 0.6667, 0.3333, 0.1124], ["Ga", 0.8333, 0.6667, 0.1124], ["Ga", 0.8333, 0.1667, 0.1124], ["N", 0.1667, 0.6667, 0.1262], ["N", 0.3333, 1.0, 0.1262], ["N", 0.1667, 0.1667, 0.1262], ["N", 0.3333, 0.5, 0.1262], ["N", 0.5, 0.8333, 0.1262], ["N", 0.5, 0.3333, 0.1262], ["N", 0.6667, 0.6667, 0.1262], ["N", 0.8333, 1.0, 0.1262], ["N", 0.6667, 0.1667, 0.1262], ["N", 0.8333, 0.5, 0.1262], ["N", 0.0, 0.8333, 0.1262], ["N", 1.0, 0.3333, 0.1262], ["Ga", 0.1667, 0.6667, 0.1685], ["Ga", 0.3333, 1.0, 0.1685], ["Ga", 0.1667, 0.1667, 0.1685], ["Ga", 0.3333, 0.5, 0.1685], ["Ga", 0.5, 0.8333, 0.1685], ["Ga", 0.5, 0.3333, 0.1685], ["Ga", 0.6667, 0.6667, 0.1685], ["Ga", 0.8333, 1.0, 0.1685], ["Ga", 0.6667, 0.1667, 0.1685], ["Ga", 0.8333, 0.5, 0.1685], ["Ga", 0.0, 0.8333, 0.1685], ["Ga", 1.0, 0.3333, 0.1685], ["N", 0.0, 0.5, 0.1824], ["N", 0.1667, 0.8333, 0.1824], ["N", 0.0, 0.0, 0.1824], ["N", 0.1667, 0.3333, 0.1824], ["N", 0.3333, 0.6667, 0.1824], ["N", 0.3333, 0.1667, 0.1824], ["N", 0.5, 0.5, 0.1824], ["N", 0.6667, 0.8333, 0.1824], ["N", 0.5, 0.0, 0.1824], ["N", 0.6667, 0.3333, 0.1824], ["N", 0.8333, 0.6667, 0.1824], ["N", 0.8333, 0.1667, 0.1824], ["Ga", 0.0, 0.5, 0.2247], ["Ga", 0.1667, 0.8333, 0.2247], ["Ga", 0.0, 0.0, 0.2247], ["Ga", 0.1667, 0.3333, 0.2247], ["Ga", 0.3333, 0.6667, 0.2247], ["Ga", 0.3333, 0.1667, 0.2247], ["Ga", 0.5, 0.5, 0.2247], ["Ga", 0.6667, 0.8333, 0.2247], ["Ga", 0.5, 0.0, 0.2247], ["Ga", 0.6667, 0.3333, 0.2247], ["Ga", 0.8333, 0.6667, 0.2247], ["Ga", 0.8333, 0.1667, 0.2247], ["N", 0.1667, 0.6667, 0.2386], ["N", 0.3333, 1.0, 0.2386], ["N", 0.1667, 0.1667, 0.2386], ["N", 0.3333, 0.5, 0.2386], ["N", 0.5, 0.8333, 0.2386], ["N", 0.5, 0.3333, 0.2386], ["N", 0.6667, 0.6667, 0.2386], ["N", 0.8333, 1.0, 0.2386], ["N", 0.6667, 0.1667, 0.2386], ["N", 0.8333, 0.5, 0.2386], ["N", 0.0, 0.8333, 0.2386], ["N", 1.0, 0.3333, 0.2386], ["H", 0.3333, 1.0, 0.2606], ["H", 0.1667, 0.1667, 0.2606], ["H", 0.3333, 0.5, 0.2606], ["H", 0.5, 0.8333, 0.2606], ["H", 0.6667, 0.6667, 0.2606], ["H", 0.6667, 0.1667, 0.2606], ["H", 0.8333, 0.5, 0.2606], ["H", 0.0, 0.8333, 0.2606], ["H", 1.0, 0.3333, 0.2606], ["O", 0.5688, 0.9976, 0.898], ["O", 0.184, 0.7609, 0.9182], ["O", 0.2719, 0.7913, 0.6362], ["Zr", 0.6126, 0.0481, 0.7369], ["Si", 0.8478, 0.8631, 0.8829], ["Zr", 0.0128, 0.7725, 0.934], ["N", 0.3349, 0.2824, 0.7431], ["N", 0.1441, 0.0156, 0.7485], ["Si", 0.359, 0.6847, 0.735], ["O", 0.1837, 0.7973, 0.8263], ["N", 0.0792, 0.2353, 0.7592], ["O", 0.6969, 0.7527, 0.7968], ["Si", 0.9264, 0.1642, 0.7042], ["Si", 0.5298, 0.3466, 0.8341], ["N", 0.097, 0.2466, 0.853], ["N", 0.0639, 0.7344, 0.7495], ["O", 0.5209, 0.5273, 0.6437], ["Zr", 0.3823, 0.983, 0.8282], ["O", 0.6056, 0.4888, 0.8149], ["N", 0.5088, 0.9787, 0.9564], ["O", 0.5799, 0.4997, 0.9044], ["O", 0.8713, 0.7456, 0.903], ["O", 0.4255, 0.6926, 0.6644], ["N", 0.8368, 0.1651, 0.734], ["Si", 0.4377, 0.4546, 0.8829], ["O", 0.0011, 0.4478, 0.7505], ["O", 0.0924, 0.5526, 0.8556], ["Si", 0.174, 0.0838, 0.9432], ["Si", 0.3027, 0.5739, 0.7959], ["Si", 0.9604, 0.5974, 0.662], ["O", 0.6097, 0.6143, 0.6917], ["O", 0.2698, 0.1486, 0.6534], ["O", 0.6322, 0.5414, 0.7599], ["Zr", 0.1897, 0.5829, 0.9348], ["N", 0.1129, 0.4155, 0.9076], ["O", 0.6154, 0.7944, 0.961], ["Si", 0.1761, 0.3292, 0.9275], ["Zr", 0.2031, 0.167, 0.8714], ["Si", 0.9171, 0.361, 0.6638], ["N", 0.4044, 0.3416, 0.8554], ["O", 0.6458, 0.3058, 0.9591], ["N", 0.3249, 0.1881, 0.9597], ["Zr", 0.3752, 0.1589, 0.77], ["Zr", 0.4982, 0.4669, 0.7276], ["Si", 0.1344, 0.1641, 0.6641], ["N", 0.2675, 0.6489, 0.7669], ["N", 0.747, 0.8271, 0.8529], ["N", 0.799, 0.0282, 0.6834], ["O", 0.0366, 0.5935, 0.9597], ["O", 0.1818, 0.4235, 0.8051], ["N", 0.5677, 0.2802, 0.6443], ["N", 0.0256, 0.5074, 0.6442], ["O", 0.6467, 0.3399, 0.8537], ["Zr", 0.6495, 0.462, 0.6674], ["Zr", 0.3008, 0.788, 0.6794], ["O", 0.329, 0.0432, 0.8658], ["O", 0.0746, 0.718, 0.6817], ["Zr", 0.0062, 0.3518, 0.8689], ["N", 0.2935, 0.9538, 0.695], ["N", 0.0871, 0.1556, 0.701], ["O", 0.8085, 0.2574, 0.9004], ["O", 0.4321, 0.7489, 0.9178], ["Zr", 0.3549, 0.9495, 0.9021], ["Zr", 0.6811, 0.1619, 0.9357], ["O", 0.2116, 0.6463, 0.7162], ["Si", 0.1602, 0.1765, 0.7373], ["Zr", 0.6579, 0.1819, 0.8697], ["Zr", 0.5517, 0.8164, 0.8744], ["Si", 0.558, 0.6688, 0.6639], ["O", 0.3422, 0.7054, 0.9669], ["O", 0.8244, 0.2267, 0.8449], ["O", 0.1877, 0.1069, 0.8053], ["O", 0.6209, 0.1237, 0.6924], ["O", 0.3171, 0.9622, 0.7858], ["O", 0.3365, 0.8047, 0.8684], ["Zr", 0.0903, 0.8715, 0.7139], ["Zr", 0.7403, 0.0787, 0.811], ["O", 0.7196, 0.8489, 0.9054], ["Zr", 0.0867, 0.2124, 0.8057], ["O", 0.5213, 0.1559, 0.7461], ["O", 0.1416, 0.2935, 0.6468], ["O", 0.0042, 0.9888, 0.8795], ["O", 0.8556, 0.6388, 0.6455], ["Si", 0.8219, 0.8455, 0.8196], ["N", 0.2017, 0.4162, 0.959], ["N", 0.5689, 0.999, 0.8406], ["O", 0.5379, 0.5048, 0.96], ["O", 0.3992, 0.5726, 0.7258], ["O", 0.1934, 0.9926, 0.9177], ["O", 0.5495, 0.9829, 0.6472], ["O", 0.9121, 0.8522, 0.6933], ["O", 0.9822, 0.3205, 0.6903], ["Si", 0.4848, 0.8182, 0.9496], ["O", 0.993, 0.0159, 0.6486], ["O", 0.947, 0.8154, 0.8131], ["O", 0.8954, 0.2515, 0.7909], ["N", 0.5294, 0.3398, 0.6984], ["O", 0.8247, 0.1715, 0.9608], ["O", 0.0629, 0.9506, 0.9636], ["Si", 0.9556, 0.2833, 0.7578], ["O", 0.4549, 0.6058, 0.8749], ["Zr", 0.1044, 0.8738, 0.7847], ["Si", 0.5969, 0.5882, 0.7904], ["Si", 0.8452, 0.9111, 0.67], ["O", 0.4704, 0.2059, 0.8125], ["O", 0.5127, 0.1816, 0.9102], ["Si", 0.691, 0.0808, 0.666], ["Zr", 0.6797, 0.6739, 0.9333], ["O", 0.4419, 0.5674, 0.7883], ["O", 0.4676, 0.8416, 0.7233], ["O", 0.3349, 0.6767, 0.8242], ["O", 0.841, 0.4522, 0.6797], ["O", 0.0849, 0.1565, 0.9323], ["O", 0.6163, 0.0032, 0.778], ["Si", 0.1148, 0.6128, 0.7478], ["Si", 0.2217, 0.6935, 0.8442], ["N", 0.8066, 0.2179, 0.645], ["Zr", 0.4903, 0.3246, 0.9347], ["Zr", 0.4519, 0.1555, 0.6795], ["N", 0.7066, 0.805, 0.6483], ["N", 0.8341, 0.6898, 0.9586], ["O", 0.8819, 0.0117, 0.81], ["N", 0.3118, 0.3313, 0.9069]]}, "definitions": "The barrier for holes is the channel's valence edge less the insulator's, and that for electrons is the insulator's conduction edge less the channel's. By our own rule, the glass's valence edge passes over one filled level for every 20 anions, which in oxides usually puts it 0.2 to 0.7 eV under the highest, and with nitrogen can put it further. Its conduction edge passes over up to as many empty levels that are spread over fewer than ten atoms.", "run_times": ["r²SCAN and HSE06 on the channel's crystal (4 atoms): 11 s on 16 vCPUs (Intel Xeon).", "melt, quench and vibrations of the glass with PET-MAD, 6 runs (115 atoms): 1,240 to 1,887 s each on 4 vCPUs (Intel Xeon).", "r²SCAN relaxation of the glass in the DFT code, 6 runs (115 atoms): 171 to 528 s each on 16 vCPUs (AMD EPYC, Intel Xeon).", "levels of the glass in the DFT code, once with HSE06 and twice with dielectric-dependent PBE0, 6 runs (115 atoms): 303 to 547 s each on 16 vCPUs (Intel Xeon).", "melt and quench of the insulator on the channel with PET-MAD, 10 runs (291 atoms): 692 to 2,267 s each on 16 vCPUs (AMD EPYC, Intel Xeon).", "r²SCAN relaxation of the stack in the DFT code, 10 runs (381 atoms): 394 to 771 s each on 16 vCPUs (AMD EPYC, Intel Xeon)."]}